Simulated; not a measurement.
{"material": "amorphous SiO₂/largely crystalline HfO₂ with an oxide layer of 75% Pa and 25% V", "family": "dipole layers between amorphous silica and largely crystalline hafnia", "design": {"dopant": "V", "codopant": "Pa", "share": 75}, "added_cations_1e14_per_cm2": {"Pa": 5.44, "V": 1.81}, "method": "Learned potentials made this structure. NEP89 quenched the two films, and PET-MAD relaxed them, and then, with every mass set to 25 u, melted the middle of the stack at 5000 K, held it at 3200 K for 4.5 ps, cooled it to 1400 K in 9 ps and then to 100 K, and relaxed it. r²SCAN at 500 eV (PAW, Γ point, dipole correction) then relaxed it for up to 12 steps, towards 0.12 eV/Å. Atoms tagged 0 stayed where the potentials put them, and those tagged 2 moved as one body. The undoped stacks' and crystalline oxides' values were calculated beforehand in the DFT code, with the same PAW files. A threshold shift is the vacuum step of a blank, which is the same stack with a layer of HfO₂, less this stack's.", "check_against_measurements": "This method missed its check: for six elements, differences between mean shifts were 0.32 V off, where 0.25 was allowed and predicting no change gives 0.44. That supports a large change's direction, and not its size. The other quantities are unchecked. No measured shift was compared for Pa. No measured shift was compared for V.", "limits": "There is no silicon channel, gate metal or fixed charge, and the layer was put at the interface by hand. The potentials have no explicit long-range electrostatics. PET-MAD's energies favour large dipoles more than r²SCAN's do, so it probably exaggerates differences between layers. The slab's free faces can set its gap. The melt's height is fixed by an assumed volume for each oxide, which the added thickness mostly repeats.", "note": "This is one small glass. Its step scatters from glass to glass by 0.6 to 1.2 V, depending on the layer, so only the mean of many is a prediction. A state's shares are as the DFT code divides it among the atoms, and another division would give other shares.", "zero_of_the_shifts": "The blank only adds HfO₂ to HfO₂, which should shift nothing, yet its vacuum step lies 0.26 ± 0.05 V from that of the stack with no layer, for an unknown cause. So the zero of these shifts is unsure by about that much, and those from the blank were mostly more negative than the measured ones.", "threshold_shift_of_all_cells_V": {"mean": -0.267, "standard_error": 0.06, "cells": 127, "mean_from_the_stack_with_no_layer": -0.001}, "r2SCAN": {"vacuum_step_hafnia_less_silica_eV": -0.622, "slab_gap_eV": 1.95, "highest_filled_state_shares": {"Si": 0.0, "O": 0.96, "Hf": 0.04, "Pa": 0.0, "V": 0.0}, "lowest_empty_state_shares": {"Si": 0.01, "O": 0.19, "Hf": 0.01, "Pa": 0.31, "V": 0.49}, "threshold_shift_V": -1.295, "largest_force_left_eV_per_angstrom": 0.075, "dopants": {"Pa": {"effective_coordination_number": 5.2, "oxygen_bond_angstrom": 2.158, "share_of_its_oxygens_on_Si": 0.17, "share_of_its_oxygens_on_Hf": 0.83}, "V": {"effective_coordination_number": 3.85, "oxygen_bond_angstrom": 1.714, "share_of_its_oxygens_on_Si": 0.12, "share_of_its_oxygens_on_Hf": 0.62}}, "Si_O_Si_bridges": 42, "oxygens_on_one_Si": 12, "O_O_bonds": 0}, "structure_from_the_learned_potentials": {"cell_angstrom": [10.5, 10.5, 30.0], "elements": "Si Si O O Si O Si O O O O O Si O O O Si O O O O Si O O Si O O O O O Si O O O O O O Si O O Si O O O Si O O O O O O Si O Si O O O Si O Si Si O Si Si Si Si Si O Si O Si O O O O Hf O Hf O O Hf O O Hf Hf Hf O Hf Hf O Hf O O O O O O O O Hf Hf O O O Hf Hf O Hf O O O O O Hf O O Hf Hf O O O Hf O O O O O Hf O O O Hf Hf O O O O Hf Hf Hf O O O O O O O O O Pa O O O Pa O O O O O O Pa Pa V V O Pa O Pa O O O O", "tags": "1110110010101001010011110011100110001110111001110010000001111010000001102221222211111211211112222121222122122211211222111121112111222122112121211111111111111111111111111111", "positions_angstrom": [[7.18, 8.095, 12.087], [0.658, 5.33, 10.906], [9.56, 7.95, 9.889], [8.092, 8.083, 7.817], [0.286, 3.079, 9.087], [0.408, 1.193, 12.898], [3.524, 4.917, 7.842], [3.116, 3.634, 6.898], [1.379, 9.357, 9.714], [4.098, 6.416, 5.35], [4.199, 3.081, 11.424], [0.769, 2.7, 5.921], [0.449, 8.349, 10.606], [2.774, 8.664, 6.32], [2.64, 6.227, 7.483], [7.565, 1.333, 9.82], [5.498, 5.743, 5.982], [0.68, 4.639, 9.438], [1.29, 6.825, 5.394], [4.812, 10.078, 5.914], [3.596, 8.428, 10.419], [4.508, 4.516, 10.681], [6.858, 1.29, 16.9], [9.727, 4.915, 11.599], [6.309, 0.128, 6.108], [5.06, 5.32, 7.489], [7.698, 7.75, 13.54], [4.175, 5.92, 11.457], [3.531, 4.532, 9.394], [6.863, 2.955, 7.552], [2.055, 2.389, 6.877], [5.114, 1.987, 9.243], [1.109, 6.878, 10.878], [10.346, 6.828, 7.736], [1.585, 2.335, 8.436], [8.13, 5.674, 8.83], [0.234, 9.115, 11.999], [7.295, 0.685, 11.314], [5.7, 0.924, 11.614], [6.619, 6.899, 5.926], [7.908, 4.953, 16.617], [10.324, 2.436, 10.485], [5.65, 6.985, 9.59], [3.594, 10.123, 8.349], [2.75, 7.057, 6.089], [7.598, 6.79, 11.152], [6.132, 4.569, 10.343], [7.601, 9.587, 11.476], [6.418, 1.572, 5.349], [9.166, 7.465, 5.495], [0.499, 4.066, 14.198], [3.431, 10.082, 6.743], [10.021, 4.987, 5.984], [7.791, 7.989, 6.209], [2.642, 0.963, 6.379], [6.151, 4.342, 5.375], [6.517, 0.387, 7.694], [0.06, 10.122, 13.267], [7.507, 9.2, 16.499], [2.951, 9.77, 9.788], [4.55, 1.63, 10.717], [9.66, 3.036, 7.904], [6.9, 5.958, 9.941], [9.029, 7.041, 8.656], [10.364, 6.546, 6.125], [6.956, 3.012, 5.918], [6.589, 1.735, 8.579], [8.534, 3.008, 5.522], [9.867, 3.431, 6.33], [9.522, 7.499, 18.424], [4.705, 7.377, 10.882], [7.341, 9.453, 5.656], [6.052, 7.331, 24.645], [8.445, 9.08, 22.637], [3.245, 0.33, 24.592], [10.448, 3.525, 16.253], [5.724, 2.081, 22.834], [9.862, 0.327, 23.123], [6.052, 0.332, 24.645], [3.195, 9.082, 22.635], [0.641, 6.832, 17.257], [8.62, 1.869, 19.055], [1.419, 4.984, 16.652], [8.485, 0.378, 17.409], [2.864, 8.544, 14.603], [7.196, 9.08, 24.222], [4.554, 7.328, 20.955], [3.826, 2.186, 20.14], [4.61, 7.331, 23.118], [3.207, 4.034, 14.068], [9.844, 9.019, 20.024], [5.298, 7.827, 18.268], [0.088, 0.144, 18.617], [5.724, 5.58, 22.833], [3.194, 2.082, 22.636], [0.803, 0.328, 24.648], [3.194, 5.584, 22.636], [9.973, 9.525, 16.473], [8.493, 3.832, 24.597], [5.464, 2.592, 17.148], [1.948, 5.578, 24.223], [6.052, 3.832, 24.646], [0.473, 9.08, 22.835], [2.242, 0.784, 20.143], [7.197, 5.58, 24.223], [1.948, 2.079, 24.223], [4.746, 2.172, 15.288], [7.197, 2.08, 24.223], [0.802, 3.829, 24.651], [3.243, 3.831, 24.591], [9.853, 0.349, 21.037], [7.344, 4.296, 20.284], [8.444, 2.082, 22.638], [2.383, 4.523, 18.504], [8.155, 1.659, 12.3], [3.244, 7.331, 24.594], [9.86, 7.328, 23.123], [4.611, 3.832, 23.119], [2.782, 6.749, 18.074], [1.365, 8.592, 20.005], [4.61, 0.321, 20.952], [9.246, 5.596, 19.83], [0.472, 5.579, 22.836], [5.545, 8.08, 12.058], [10.132, 6.945, 15.577], [4.932, 3.703, 21.075], [0.472, 2.079, 22.838], [8.716, 8.268, 15.166], [9.768, 3.737, 20.863], [9.1, 4.768, 17.776], [0.804, 7.329, 24.648], [1.949, 9.078, 24.222], [9.86, 3.828, 23.124], [1.683, 2.044, 15.506], [8.494, 7.331, 24.598], [8.494, 0.329, 24.596], [0.823, 2.887, 18.084], [5.53, 5.613, 20.297], [4.612, 0.332, 23.12], [7.342, 7.88, 18.06], [5.723, 9.082, 22.832], [3.356, 9.512, 18.223], [8.444, 5.583, 22.638], [0.7, 5.587, 19.119], [2.179, 3.437, 20.258], [8.066, 9.562, 19.071], [3.267, 0.622, 10.678], [9.179, 9.874, 13.982], [3.563, 2.642, 18.125], [9.802, 2.962, 12.493], [7.267, 6.529, 19.562], [3.706, 9.99, 13.434], [1.862, 8.328, 16.443], [3.241, 9.203, 20.366], [1.254, 9.817, 14.33], [9.774, 1.612, 16.36], [4.332, 5.032, 18.935], [1.702, 4.563, 11.926], [9.654, 7.258, 20.986], [8.689, 4.18, 15.413], [3.265, 1.361, 14.227], [7.318, 2.323, 20.561], [1.963, 4.971, 13.666], [3.798, 7.968, 17.428], [7.613, 6.57, 16.463], [0.425, 2.037, 19.988], [6.506, 4.245, 17.013], [1.184, 0.182, 16.706], [5.765, 1.995, 19.214], [4.327, 7.841, 15.795], [2.282, 6.662, 13.914], [3.171, 10.441, 15.836]]}, "structure_after_r2SCAN": {"cell_angstrom": [10.5, 10.5, 30.0], "elements": "Si Si O O Si O Si O O O O O Si O O O Si O O O O Si O O Si O O O O O Si O O O O O O Si O O Si O O O Si O O O O O O Si O Si O O O Si O Si Si O Si Si Si Si Si O Si O Si O O O O Hf O Hf O O Hf O O Hf Hf Hf O Hf Hf O Hf O O O O O O O O Hf Hf O O O Hf Hf O Hf O O O O O Hf O O Hf Hf O O O Hf O O O O O Hf O O O Hf Hf O O O O Hf Hf Hf O O O O O O O O O Pa O O O Pa O O O O O O Pa Pa V V O Pa O Pa O O O O", "tags": "1110110010101001010011110011100110001110111001110010000001111010000001102221222211111211211112222121222122122211211222111121112111222122112121211111111111111111111111111111", "positions_angstrom": [[7.226, 8.033, 12.112], [0.75, 5.27, 10.948], [9.587, 7.925, 9.894], [8.092, 8.083, 7.817], [0.275, 3.055, 9.11], [0.316, 1.092, 12.971], [3.524, 4.917, 7.842], [3.116, 3.634, 6.898], [1.411, 9.292, 9.66], [4.098, 6.416, 5.35], [4.233, 3.06, 11.394], [0.769, 2.7, 5.921], [0.5, 8.292, 10.579], [2.774, 8.664, 6.32], [2.64, 6.227, 7.483], [7.544, 1.302, 9.831], [5.498, 5.743, 5.982], [0.678, 4.611, 9.465], [1.29, 6.825, 5.394], [4.812, 10.078, 5.914], [3.65, 8.444, 10.436], [4.518, 4.503, 10.665], [7.165, 0.822, 16.796], [9.874, 4.848, 11.742], [6.309, 0.128, 6.108], [5.06, 5.32, 7.489], [7.779, 7.586, 13.526], [4.206, 5.911, 11.436], [3.53, 4.523, 9.387], [6.863, 2.955, 7.552], [2.055, 2.389, 6.877], [5.104, 1.969, 9.216], [1.154, 6.827, 10.87], [10.346, 6.828, 7.736], [1.585, 2.335, 8.436], [8.13, 5.674, 8.83], [0.352, 9.077, 11.964], [7.274, 0.643, 11.324], [5.669, 0.878, 11.595], [6.619, 6.899, 5.926], [8.282, 4.465, 16.461], [10.304, 2.431, 10.525], [5.677, 6.994, 9.581], [3.594, 10.123, 8.349], [2.75, 7.057, 6.089], [7.632, 6.76, 11.132], [6.14, 4.556, 10.318], [7.613, 9.556, 11.528], [6.418, 1.572, 5.349], [9.166, 7.465, 5.495], [0.741, 3.758, 14.098], [3.431, 10.082, 6.743], [10.021, 4.987, 5.984], [7.791, 7.989, 6.209], [2.642, 0.963, 6.379], [6.151, 4.342, 5.375], [6.517, 0.387, 7.694], [0.168, 9.983, 13.293], [7.734, 8.705, 16.535], [2.962, 9.752, 9.784], [4.54, 1.615, 10.685], [9.66, 3.036, 7.904], [6.906, 5.948, 9.929], [9.029, 7.041, 8.656], [10.364, 6.546, 6.125], [6.956, 3.012, 5.918], [6.589, 1.735, 8.579], [8.534, 3.008, 5.522], [9.867, 3.431, 6.33], [9.927, 6.978, 18.337], [4.742, 7.368, 10.881], [7.341, 9.453, 5.656], [6.562, 6.826, 24.572], [8.954, 8.575, 22.564], [3.754, -0.174, 24.519], [10.794, 3.065, 16.17], [6.233, 1.576, 22.761], [10.371, -0.178, 23.05], [6.561, -0.174, 24.572], [3.704, 8.577, 22.562], [1.011, 6.408, 17.096], [8.941, 1.306, 19.138], [1.714, 4.519, 16.526], [8.734, -0.108, 17.433], [3.104, 8.306, 14.613], [7.705, 8.575, 24.149], [5.015, 6.881, 20.858], [4.212, 1.713, 20.055], [5.12, 6.826, 23.045], [3.426, 3.797, 13.957], [10.28, 8.531, 19.972], [5.798, 6.793, 18.02], [0.429, -0.335, 18.571], [6.233, 5.075, 22.76], [3.704, 1.577, 22.563], [1.312, -0.177, 24.575], [3.704, 5.079, 22.563], [10.157, 9.132, 16.42], [9.002, 3.327, 24.524], [5.827, 2.16, 17.087], [2.457, 5.073, 24.15], [6.561, 3.327, 24.574], [0.982, 8.574, 22.762], [2.687, 0.294, 19.964], [7.706, 5.075, 24.15], [2.457, 1.574, 24.15], [5.022, 1.907, 15.251], [7.706, 1.575, 24.15], [1.312, 3.324, 24.578], [3.752, 3.326, 24.518], [10.409, -0.187, 20.989], [7.788, 3.861, 20.064], [8.954, 1.577, 22.566], [2.726, 4.048, 18.416], [8.111, 1.624, 12.322], [3.754, 6.826, 24.521], [10.369, 6.824, 23.05], [5.12, 3.327, 23.046], [3.166, 6.194, 17.728], [1.812, 8.132, 19.806], [5.025, -0.161, 20.886], [9.684, 5.119, 19.804], [0.982, 5.074, 22.763], [5.594, 8.014, 12.081], [10.463, 6.618, 15.449], [5.491, 3.169, 20.996], [0.981, 1.574, 22.765], [8.945, 7.895, 15.115], [10.206, 3.258, 20.8], [9.495, 4.253, 17.586], [1.313, 6.824, 24.575], [2.458, 8.572, 24.149], [10.369, 3.323, 23.051], [1.89, 1.725, 15.442], [9.003, 6.826, 24.525], [9.003, -0.176, 24.523], [1.194, 2.378, 18.026], [5.953, 5.166, 20.217], [5.121, -0.173, 23.047], [7.818, 7.312, 18.022], [6.232, 8.577, 22.759], [4.15, 8.827, 18.216], [8.954, 5.078, 22.565], [1.095, 5.105, 19.021], [2.562, 2.923, 20.191], [8.471, 9.012, 19.05], [3.246, 0.617, 10.67], [9.334, 9.584, 14.023], [3.956, 2.207, 18.053], [9.785, 2.883, 12.577], [7.73, 6.142, 19.646], [3.87, 9.743, 13.388], [2.082, 8.095, 16.424], [3.669, 8.734, 20.317], [1.444, 9.679, 14.284], [10.042, 1.171, 16.414], [4.612, 4.548, 19.004], [1.89, 4.527, 11.877], [10.176, 6.751, 20.914], [8.981, 3.663, 15.208], [3.522, 1.086, 14.221], [7.613, 1.942, 20.554], [2.173, 4.748, 13.631], [4.368, 7.352, 17.316], [8.031, 6.086, 16.34], [0.807, 1.538, 19.932], [6.881, 3.801, 16.932], [1.363, -0.199, 16.633], [6.154, 1.506, 19.142], [4.66, 7.562, 15.637], [2.492, 6.434, 13.949], [3.429, 10.181, 15.803]]}, "run_times": ["melt and quench of 2 cells with the learned potential PET-MAD, 64 runs (172 atoms): 1,989 to 6,439 s each on 4 vCPUs (AMD EPYC, Intel Xeon).", "r²SCAN relaxation, 128 runs (172 atoms): 423 to 2,079 s each on 16 vCPUs (AMD EPYC, Intel Xeon).", "HSE06 single point, 4 runs (172 atoms): 623 to 1,666 s each on 16 vCPUs (AMD EPYC, Intel Xeon)."]}